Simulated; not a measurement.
{"formula": "Dy2O3", "space_group": "Ia-3", "property": "point defect", "of": {"defect": "Si on Dy's site", "site": ["Dy", "24d", 0.2825, 0, 0.25]}, "method": {"name": "HSE06 supercell at one k-point, with the atoms relaxed from where r²SCAN left them after a search in PBEsol, and corrected for its size, with r²SCAN's changes of energy in a larger supercell of 160 atoms", "program": "VASP 6.6.1, with our DFT code for the band gap and the permittivities, and pydefect 0.10.1 for the correction", "known_error": "This sort of defect wasn't checked systematically, but donors' levels deeper than 0.1 eV were 0.3 eV from measured ones on average, and anion vacancies' 0.5 eV; those tests had no larger supercell and no relaxation in the hybrid. This method failed a later check on impurities of many sorts, though it would have passed without the cases in Ge. It missed 11 of 52 measured levels, and we allowed at most a fifth. With each missed one put at a band edge, it was off by 17% of the gap on average, and a guess of mid-gap by 24%. That leaves out 54 more, which it hadn't settled or hadn't been run for. Of the 33 in hosts other than Ge it missed 2, and was off by 9%, against that guess's 24%."}, "notes": ["Only the nearest neighbours are listed, so longer bonds may be left out. An element's sites are numbered in the order in which the structure lists them.", "The remaining notes are on the crystal's structure and ground state.", "Dy is calculated as trivalent, with its 4f electrons held in the core, so their moment and levels are left out. Its PAW file is pslibrary's, regenerated with an added f projector that was set by agreement with VASP.", "The gap in r²SCAN is usually too narrow, but the 4f levels that are left out, above all Pr's and Tb's, can really lie inside a wide gap, and make the real one narrower still."], "caution": "Some of these results are doubtful; see the notes after them.", "values": {"host_band_gap_eV": 5.48, "stable_charges": null, "transition_levels": [{"charges": "+1/-2", "above_valence_band_eV": null, "below_conduction_band_eV": null}]}, "structure": {"cell": {"a": 10.598}, "sites": [["Dy", "8a", 0, 0, 0], ["Dy", "24d", 0.2825, 0, 0.25], ["O", "48e", 0.0986, 0.141, 0.6295]], "relaxed_in": "r²SCAN", "starting_structure": "a calculated one from the Materials Project"}, "ground_state": {"method": "r²SCAN", "program": "our DFT code", "energy_above_hull_meV_per_atom": 0, "magnetic_order_without_4f_moments": "none"}, "notes_on_the_results": {"notes": ["Charges from +1 to −3 were calculated, in a supercell of 80 atoms whose images lie 10.6 Å apart. There, at one mean-value k-point, away from Γ, VASP relaxed 35 defect structures with PBEsol, and then, with r²SCAN, the best at each charge that the defect held. A relaxation stops, often at its first step in the second functional, once it is predicted to gain under 4 meV more in the first or 8 meV in the second, and that gain is counted. One that runs out of steps may have up to 50 meV left. The size correction (after Kumagai and Oba) uses a static permittivity of 12.8. Each of two sites of Dy had its own search through the charges. The numbers here are for the site Dy2, on which the defect costs least in r²SCAN, to within 0.05 eV, at a charge of 0.", "VASP then relaxed the perfect cell and six of the defect's structures in HSE06, on the same lattice. The perfect cell's atoms moved by up to 0.01 Å, which gained 0.01 eV, and the defect's structures were given the same moves beforehand. The valence-band top is the perfect cell's highest level, moved by r²SCAN's step from its k-point to the true top, and the gap of 5.5 eV is HSE06's by our DFT code. The 4f electrons of Dy are held in the core, so any band edge, level or trapping that they would bring is left out.", "The study in r²SCAN has these doubts. At a charge of 0 the electron is loosely trapped. In our tests such ones came out up to 1.1 eV deeper than in HSE06, so that charge's energy and levels aren't settled. The closed shell at a charge of −1 came out unstable beside a stable open one, from whose structure it wasn't started. So a lower form or spin of it may have been missed, and its energy and levels aren't settled. Whether a charge more negative than 0 is stable isn't known, since that turns on an energy that this method can't give. The hybrid started only from its structures, so a level beside a charge of −1 isn't settled here either.", "With r²SCAN, VASP also relaxed the states that are stable or nearly so in a larger supercell, of 160 atoms whose images lie 15.0 Å apart, and corrected them likewise. That changed their energies by −0.02 eV at +1, −0.04 eV at 0, +0.02 eV at −1, +0.03 eV at −2 and +0.04 eV at −3. HSE06 wasn't run in that cell, and its energies at those charges are given the same changes.", "As the Fermi level rises through the gap, the defect's charge seems to go from +1 to −2. (+1/−2) isn't settled, and came out 4.88 eV above the valence-band top and 0.61 eV below the conduction-band bottom. It takes more than one electron at once (negative U), and there the charge 0 lies 0.03 eV higher and −1 lies 0.15 eV higher.", "Counting from the valence-band top, the study from r²SCAN's energies, in the same gap, has (+1/0) at 4.62 eV; (0/−2) unsettled at 4.98 eV. That study's energy at a charge of 0 isn't plain r²SCAN's, whose self-interaction tends to spread a carrier. The trapped electron's energy is taken from its orbital, as calculated in the same structure without that carrier. Not all of that study's levels are settled.", "At a charge of +1, it has 4 O at 1.69 Å, where Dy had 6 O at 2.25 to 2.33 Å (of which 2 O are now 2.98 Å away), and lies 0.4 Å off the site, and 2 O atoms have moved 0.7 Å towards the defect's site. At a charge of −2, with one unpaired electron and 43% of the atoms' spin on one Si, it has 2 O at 1.72 Å, where Dy had 6 O at 2.25 to 2.33 Å (of which 4 O are now 2.98 to 3.58 Å away), and lies 1.1 Å off the site.", "At a charge of −1 it can rearrange, but the best such structure that was found misses being stable by 0.15 eV where it comes nearest: it has 2 O at 1.70 Å, where Dy had 6 O at 2.25 to 2.33 Å (of which 4 O are now 2.87 to 3.02 Å away), and lies 0.6 Å off the site.", "The defect's own relaxation in HSE06 gained 0.02 eV at +1, 0.01 eV at 0, 0.02 eV at −1, 0.02 eV at −2 and 0.01 eV at −3. With self-interaction taken out, the study in r²SCAN traps an electron 0.86 eV from the conduction-band bottom, at a charge of 0. Methods can differ by half an eV or more on such a carrier, even on one structure.", "The following capture's numbers are only for information, and aren't settled, since one of its two states isn't counted as stable. At a charge of −2 the defect can capture a hole from the valence-band top, which frees 4.73 eV. The atoms then move, by 4.5 amu^½ Å in mass-weighted distance, and give 0.99 eV to phonons, so the emission peaks at 3.74 eV. Of that relaxation, 0.32 eV is the correction for the cell's size, mostly for the ions' polarisation beyond it. The motion and its forces are only those within the cell. By the forces that set off that motion, the phonons' mean energy is 66 meV, and so the Huang–Rhys factor is 15. That makes the band 0.60 eV wide at half its height in the cold, and 0.65 eV at 300 K. The two states' parabolas cross 3.5 eV up, which is the classical barrier to capture without light. Any error in HSE06's gap passes into these energies. This capture is at the level (−1/−2), 4.73 eV above the valence-band top and 0.76 eV below the conduction-band bottom. That isn't among the levels above, since the state at a charge of −1 misses being stable by 0.15 eV where it comes nearest. In that state, it has 2 O at 1.70 Å, where Dy had 6 O at 2.25 to 2.33 Å (of which 4 O are now 2.87 to 3.02 Å away), and lies 0.6 Å off the site.", "The levels on the other site are only for information, and are from r²SCAN's energies in the first supercell, counted from HSE06's valence-band top. On Dy1 it costs 0.92 eV more in mid-gap, and has (+1/−1) at 4.39 eV.", "HSE06 often makes so wide a gap too narrow, by a few tenths of an eV or, in the widest, by over 2 eV, so levels may lie further from one edge or both than is given, and one just inside the true gap may be missed.", "This defect has settled charges or levels only in DD-RSH-CAM, so no other functional confirms them.", "The remaining notes are on the crystal's structure and ground state.", "Only estimates put some other structures of this formula higher, so one may still be lower. They rest partly on a stored DFT result in VASP's r²SCAN+rVV10, shifted by a fit to the scale of our DFT code's r²SCAN, and partly on a structure that a learned potential relaxed, and DFT didn't."]}, "run_times": {"this_property": ["Our DFT code, r²SCAN single point (40 atoms, 3×3×3 k-mesh): 10 s on 4 vCPUs (AMD EPYC).", "Our DFT code, HSE06 single point with band energies (40 atoms, 2×2×2 k-mesh, bands at 2 k-points): 2.6 min on 16 vCPUs (AMD EPYC).", "Our DFT code, r²SCAN single point with band energies (40 atoms, 32 k-points, bands at 4 k-points): 18 s on 4 vCPUs (AMD EPYC).", "Our DFT code, r²SCAN DFPT Γ-point phonons, permittivity and Born charges with their ground state (40 atoms, 3×3×3 k-mesh): 9.3 min on 16 vCPUs (AMD EPYC).", "pydefect, finite-size charge corrections, 54 runs: 1 to 4 s each on 4 vCPUs (AMD EPYC), summing to 2.2 min.", "Its runs, timed or not, include those on the perfect crystal, and the semilocal search for the defect's structures."]}}